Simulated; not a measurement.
{"title": "On bare rutile GeO₂(110), one Ge atom takes 4 acac", "sort": "removal by an acid", "process": "A model of a step in thermal atomic layer etching. Materials and reagents are varied systematically, so this pair needn't be a known or workable etch.", "surface": "bare rutile GeO₂(110). The reacting atom is one of the top Ge atoms, chosen for its low coordination. It starts with 5 O as neighbours.", "notation": "Each energy is that of its equation's right side less the left, so it's negative where energy is released. What isn't in square brackets is a gas. acac is acetylacetonate.", "series": [{"series": "On oxides, a metal atom takes 4 acac", "what_changes": "the surface", "here": "bare rutile GeO₂(110)"}, {"series": "On the (110) face of a rutile dioxide, a metal atom takes 4 acac", "what_changes": "the compound", "here": "GeO₂"}, {"series": "On bare rutile GeO₂(110), one Ge atom takes 4 of an anionic ligand", "what_changes": "the ligand", "here": "acac"}, {"series": "On bare rutile GeO₂(110), one Ge atom takes one acac after another", "what_changes": "their number", "here": 4}, {"series": "On oxides, a metal atom takes as many acac as its valence", "what_changes": "the surface", "here": "bare rutile GeO₂(110)"}], "method": {"slab": "The slab was cut from the bulk crystal, with 4 trilayers, of which the lowest 2 are held. Its back is bare and relaxed. For this record DFT relaxed all but the 96 held atoms of the slab's 192 (Ge₆₄O₁₂₈), in a periodic cell of 13.05 by 12.44 Å at 118° (1.43 nm²) that is 32.5 Å high.", "dft": "Plane-wave PAW DFT in our DFT code, with a cutoff of 570 eV (around which the plane waves fade out), the Γ point alone, Gaussian smearing of 0.02 eV and a dipole correction. Each gas is one molecule in a box, at the same cutoff. Structures were converged on r²SCAN+rVV10's own forces, to 0.03 eV/Å unless a doubt says otherwise, by our optimiser, in which a learned potential only chooses the next point. Each energy is then a single point with a search for lower electronic states, magnetic ones included. The values in HSE06-D3(BJ), rev-vdW-DF2, RPBE and ωB97M-V are such single points on r²SCAN+rVV10's structures, and not those methods' own minima or saddles. RPBE has no dispersion term, so can put a state that dispersion binds, as it does a large adsorbed molecule, far too high.", "search": "Each changed surface was searched with the potential PET-MAD-S 1.6, learned from r²SCAN without spin, with D3(BJ) added, in 528 to 576 relaxations from random starts, short hot dynamics, ligands placed anew, hops of anions and hops of protons. Only forms in which every ligand is whole and bonded to the reacting atom, and no other metal atom has moved by over 1.6 Å, were counted. Those counts include a deeper search, from new starts and with more moves of anions, for the surface with 3 acac on its Ge atom and 3 H on its O atoms, the surface with 4 acac on its Ge atom and 4 H on its O atoms and the surface without its Ge atom and with 4 H in its place. The vacancy was also searched without the limit on moves, which gained 0.1 eV at most. More starts were then made from these states' forms and their relatives' (with other ligands, or more or fewer, on this slab or a like one), and most were first relaxed and ranked with a second learned potential. Such a start led DFT to the given form of [the surface with 4 acac on its Ge atom and 4 H on its O atoms]. This record's counts and times leave out that ranking, and the starts that weren't kept. Molecules' shapes and spins were searched with the learned potential OrbMol-v2. DFT relaxed the lowest one or few of each, and its own lowest is given. A lower form may exist.", "crystal": "The bulk crystal is GeO₂ in the space group P4_2/mnm, relaxed in r²SCAN+rVV10, with a 5×5×7 mesh of k-points."}, "known_errors": ["This sort missed our check against whether acetylacetone etches oxide powders continuously, a little or not at all, which tests only an order. Over 9 cases, the energy of an atom's whole removal from one flat face in r²SCAN+rVV10 put 7 of 20 like pairs (35%) in the measured order, where the mark was 75% and chance gives 50%. So these energies alone don't tell which oxides an acid etches. No other acid was tested. Split afterwards, 4 of 6 pairs of one valence were right, but only 3 of the other 14. The likely reason is that these energies lack the entropy of the gas that is used up, and so favour a metal that takes more ligands.", "A search with twice the effort and another seed led DFT to a form of one of the changed surfaces over 0.1 eV lower in 11 of 46 repeated cases (by up to 1.33 eV). Those repeats were made without any deeper search. On halides, slabs with 1.5 to 2.1 times the atoms changed 12 cases' energies by 0.076 eV on average (2.1% of their mean size), and by at most 0.22. VASP, on the same structures and where it found the same total moments, changed 26 cases' energies by 0.035 eV on average (1.3% of their mean size), and by at most 0.18. A finer k-mesh changed 24 cases' energies by 0.007 eV on average (0.2% of their mean size), and by at most 0.08.", "With two or more ligands on the atom, one search alone can miss a far lower form. ", "Molecules and crystals passed our check of the changes between like cases, against measured or tabulated enthalpies, which include the vibrations that these energies lack. r²SCAN+rVV10's mean errors, with their shares of the enthalpies' mean size, were 0.17 eV (5%) for 19 sublimations of halides, 0.10 eV (9%) for 13 gaseous dimers and adducts, 0.31 eV (33%) for 9 gas reactions that each exchange two to four F for Cl (half of it from InF₃ alone) and 0.33 eV (35%) for 4 reactions that form gaseous acetylacetonates. In the first two groups its values mostly lie above the enthalpies. On r²SCAN+rVV10's structures the four shares were 4, 8, 50 and 52% in HSE06-D3(BJ); 11, 10, 39 and 46% in rev-vdW-DF2; 43, 42, 41 and 53% in RPBE; 4, 5, 35 and 24% in ωB97M-V.", "Energies are electronic ones, extrapolated to no smearing, with no zero-point, thermal or entropy terms and no spin–orbit coupling. They hold for this slab and coverage, and the slab's size wasn't varied for this case.", "These are differences between minima. No barrier was calculated, nor any decomposition of the ligands, and each gas is the one written molecule, though some would condense or form larger ones."], "doubts": ["Binding on this face changes with the number of layers. On the bare slab, split water is bound about 0.1 eV (7%) more weakly than with five or six.", "Some of these results are doubtful; see the notes after them."], "values": [{"quantity": "energy to take up the last ligand from its acid", "definition": "[the surface with 3 acac on its Ge atom and 3 H on its O atoms] + Hacac → [the surface with 4 acac on its Ge atom and 4 H on its O atoms]", "eV": {"r²SCAN+rVV10": -0.43, "HSE06-D3(BJ)": -0.33, "rev-vdW-DF2": -0.03, "ωB97M-V": -0.67}}, {"quantity": "energy for the atom to leave with its ligands", "definition": "[the surface with 4 acac on its Ge atom and 4 H on its O atoms] → [the surface without its Ge atom and with 4 H in its place] + Ge(acac)₄", "eV": {"r²SCAN+rVV10": 3.5, "HSE06-D3(BJ)": 3.43, "rev-vdW-DF2": 2.64, "ωB97M-V": 3.84}}, {"quantity": "energy of the whole removal from this site", "definition": "[the starting surface] + 4 Hacac → [the surface without its Ge atom and with 4 H in its place] + Ge(acac)₄", "eV": {"r²SCAN+rVV10": -1.14, "HSE06-D3(BJ)": -0.68, "rev-vdW-DF2": -0.63, "RPBE": 0.88, "ωB97M-V": -1.29}, "agreement": "The 4 methods with dispersion agree on the sign, and span 0.66 eV, or 58% of r²SCAN+rVV10's value. RPBE, without dispersion, has the opposite sign to r²SCAN+rVV10."}, {"quantity": "energy of the whole removal from the bulk crystal", "definition": "[one Ge atom's share of the bulk crystal] + 4 Hacac → Ge(acac)₄ + 2 H₂O", "eV": {"r²SCAN+rVV10": 1.31, "HSE06-D3(BJ)": 1.49, "rev-vdW-DF2": 1.34, "RPBE": 1.7, "ωB97M-V": 1.12}, "agreement": "The 4 methods with dispersion agree on the sign, and span 0.37 eV, or 28% of r²SCAN+rVV10's value. RPBE, without dispersion, has the same sign as r²SCAN+rVV10."}], "notes": ["With 3 acac, the Ge atom has moved 4.5 Å from its site, and is already partly removed.", "With 4 acac, the Ge atom has moved 6.0 Å from its site, and is already partly removed."], "states": {"about": "All of these are r²SCAN+rVV10's, unless a key names another method. An atom's number is its place in the cell, and a bonded neighbour is any atom within about 1.3 times the sum of the covalent radii. A slab's gap and edges are those of the whole thin slab at its k-points, surface states and underside included, so they aren't the material's own. Where a molecule has no bound empty level, its LUMO is a state of its box. The dipole is the whole cell's, and is positive where its positive end is on top. Numbers differ from state to state. Positions are those of the reacting atom, its ligands and their bonded neighbours, or of the atoms around a vacancy, with the vacuum along +z.", "each": [{"state": "the starting surface", "formula": "Ge₆₄O₁₂₈", "bonded_neighbours_Å": {"Ge154": "O138 1.79, O175 1.87, O170 1.87, O178 1.87, O183 1.87"}, "bonds_that_tie_it_to_the_surface_Å": {"Ge154": [1.79, 1.87, 1.87, 1.87, 1.87]}, "bader_charges_e": {"Ge154": 2.53}, "gap_eV": {"r²SCAN+rVV10": 2.3, "HSE06-D3(BJ)": 3.5}, "band_edges_from_the_vacuum_eV": {"r²SCAN+rVV10": {"highest_filled": -8.28, "lowest_empty": -5.98}, "HSE06-D3(BJ)": {"highest_filled": -9.14, "lowest_empty": -5.64}}, "dipole_e_Å": 0.0}, {"state": "the surface with 3 acac on its Ge atom and 3 H on its O atoms", "formula": "Ge₆₄C₁₅H₂₄O₁₃₄", "other_starts_relaxed_by_dft_lie_higher_by_eV": [0.08, 0.17, 0.23], "bonded_neighbours_Å": {"Ge154": "O186 1.86, O230 1.86, O224 1.88, O209 1.89, O199 1.89, O215 1.95", "H207": "O183 0.99", "H208": "O170 0.98", "H223": "O188 0.98"}, "bonds_that_tie_it_to_the_surface_Å": {"Ge154": [1.86]}, "ligands'_bonds_to_metal_atoms_Å": ["acac: O193–Ge155 1.98, O199–Ge154 1.89", "acac: O209–Ge154 1.89, O215–Ge154 1.95", "acac: O224–Ge154 1.88, O230–Ge154 1.86"], "rise_from_its_starting_place_Å": 3.39, "bader_charges_e": {"Ge154": 2.62, "O193": -1.25, "O199": -1.23, "O209": -1.22, "O215": -1.23, "O224": -1.23, "O230": -1.24, "sum over the ligands": -1.78}, "gap_eV": {"r²SCAN+rVV10": 2.36, "HSE06-D3(BJ)": 3.45}, "dipole_e_Å": 2.35}, {"state": "the surface with 4 acac on its Ge atom and 4 H on its O atoms", "formula": "Ge₆₄C₂₀H₃₂O₁₃₆", "other_starts_relaxed_by_dft_lie_higher_by_eV": [0.11, 0.17, 0.18, 0.27], "bonded_neighbours_Å": {"Ge154": "O231 1.82, O211 1.85, O187 1.85, O239 1.86, O217 1.98, O197 1.99", "H193": "O175 0.99", "H194": "O178 0.98", "H195": "O188 1.00", "H196": "O191 0.97"}, "bonds_that_tie_it_to_the_surface_Å": {"Ge154": [1.85]}, "ligands'_bonds_to_metal_atoms_Å": ["acac: O197–Ge154 1.99, O203–Ge153 1.95", "acac: O211–Ge154 1.85, O217–Ge154 1.98", "acac: O225–Ge157 1.96, O231–Ge154 1.82", "acac: O239–Ge154 1.86"], "rise_from_its_starting_place_Å": 3.29, "bader_charges_e": {"Ge154": 2.63, "O197": -1.25, "O203": -1.25, "O211": -1.21, "O217": -1.24, "O225": -1.23, "O231": -1.23, "O239": -1.27, "O245": -1.24, "sum over the ligands": -2.57}, "gap_eV": {"r²SCAN+rVV10": 2.27, "HSE06-D3(BJ)": 3.11}, "band_edges_from_the_vacuum_eV": {"r²SCAN+rVV10": {"highest_filled": -5.21, "lowest_empty": -2.93}, "HSE06-D3(BJ)": {"highest_filled": -5.67, "lowest_empty": -2.56}}, "dipole_e_Å": 2.33}, {"state": "Hacac", "formula": "C₅H₈O₂", "bonded_neighbours_Å": {"H1": "O8 1.03"}, "bader_charges_e": {"H1": 0.65, "O8": -1.2}}, {"state": "the surface without its Ge atom and with 4 H in its place", "formula": "Ge₆₃H₄O₁₂₈", "other_starts_relaxed_by_dft_lie_higher_by_eV": [0.09, 0.15], "bonded_neighbours_Å": {"H192": "O185 0.97", "H193": "O182 0.99", "H194": "O184 0.97", "H195": "O169 0.99", "O138": "Ge114 1.83, Ge119 1.83", "O169": "H195 0.99, Ge155 1.89, Ge167 1.90", "O182": "H193 0.99, Ge158 1.89, Ge164 1.90", "O174": "Ge158 1.76, Ge165 1.82", "O177": "Ge155 1.76, Ge166 1.82"}, "gap_eV": {"r²SCAN+rVV10": 2.3, "HSE06-D3(BJ)": 3.51}, "dipole_e_Å": 0.61}, {"state": "Ge(acac)₄", "formula": "GeC₂₀H₂₈O₈", "other_starts_relaxed_by_dft_lie_higher_by_eV": [0.16], "bonded_neighbours_Å": {"Ge1": "O44 1.82, O2 1.85, O16 1.90, O22 1.90, O30 1.91, O36 1.92"}, "bader_charges_e": {"Ge1": 2.62, "O2": -1.26, "O8": -1.21, "O16": -1.23, "O22": -1.23, "O30": -1.22, "O36": -1.23, "O44": -1.25, "O50": -1.21}, "homo_lumo_gap_eV": {"r²SCAN+rVV10": 2.48, "HSE06-D3(BJ)": 3.59}}, {"state": "H₂O", "formula": "H₂O", "bonded_neighbours_Å": {"H1": "O2 0.96"}, "bader_charges_e": {"H1": 0.57, "O2": -1.14}}]}, "notes_on_the_results": {"doubts": ["In the surface with 3 acac on its Ge atom and 3 H on its O atoms the ligands come within 2.8 Å of their periodic images, so its energy is that of a crowded layer.", "In the surface with 4 acac on its Ge atom and 4 H on its O atoms the ligands come within 2.5 Å of their periodic images, so its energy is that of a crowded layer."]}, "run_times": ["r²SCAN+rVV10 relaxation in our DFT code, with the learned potential PET-MAD choosing the steps, 16 runs (192 to 252 atoms): 68 to 735 s each on 16 vCPUs (AMD EPYC, AMD EPYC 9755, Intel Xeon).", "r²SCAN+rVV10 single point in our DFT code, with a search for lower electronic states, 16 runs (192 to 252 atoms): 89 to 450 s each on 16 vCPUs (AMD EPYC, AMD EPYC 9755, Intel Xeon, Intel Xeon 6975P-C).", "search for low forms with the learned potential PET-MAD and D3(BJ), 12 runs (192 to 252 atoms): 3,340 to 10,173 s each on 16 vCPUs (AMD EPYC, Intel Xeon).", "rev-vdW-DF2 single point in our DFT code, with a search for lower electronic states, 5 runs (192 to 252 atoms): 152 to 210 s each on 16 vCPUs (AMD EPYC 9755, Intel Xeon 6975P-C).", "RPBE single point in our DFT code, with a search for lower electronic states, 5 runs (192 to 252 atoms): 97 to 171 s each on 16 vCPUs (AMD EPYC, AMD EPYC 9755, Intel Xeon Platinum 8488C).", "HSE06-D3(BJ) single point in our DFT code, with a search for lower electronic states, 5 runs (192 to 252 atoms): 20 to 45 s each on one H100.", "ωB97M-V single point in our DFT code, with a search for lower electronic states, 5 runs (192 to 252 atoms): 46 to 73 s each on one H100.", "search for a molecule's low forms with the learned potential OrbMol-v2, 3 runs (3 to 57 atoms): 8 to 515 s each on 8 vCPUs (AMD EPYC, Intel Xeon).", "r²SCAN+rVV10 relaxation of a molecule in our DFT code, with the learned potential OrbMol-v2 choosing the steps, 4 runs (3 to 57 atoms): 14 to 307 s each on 16 vCPUs (AMD EPYC).", "r²SCAN+rVV10 single point of a molecule in our DFT code, with a search for lower electronic states, 2 runs (3 to 15 atoms): 32 to 48 s each on 8 vCPUs (AMD EPYC).", "rev-vdW-DF2 single point of a molecule in our DFT code, with a search for lower electronic states, 2 runs (3 to 15 atoms): 18 to 30 s each on 8 vCPUs (AMD EPYC).", "RPBE single point of a molecule in our DFT code, with a search for lower electronic states, 2 runs (3 to 15 atoms): 11 to 18 s each on 8 vCPUs (AMD EPYC).", "HSE06-D3(BJ) single point of a molecule in our DFT code, with a search for lower electronic states (15 atoms): 13 s on one H200.", "ωB97M-V single point of a molecule in our DFT code, with a search for lower electronic states (15 atoms): 21 s on one H200.", "r²SCAN+rVV10 single point of a molecule in our DFT code, with a search for lower electronic states, 2 runs (57 atoms): 96 to 131 s each on 16 vCPUs (AMD EPYC).", "rev-vdW-DF2 single point of a molecule in our DFT code, with a search for lower electronic states (57 atoms): 108 s on 16 vCPUs (AMD EPYC).", "RPBE single point of a molecule in our DFT code, with a search for lower electronic states (57 atoms): 66 s on 16 vCPUs (AMD EPYC).", "HSE06-D3(BJ) single point of a molecule in our DFT code, with a search for lower electronic states (57 atoms): 232 s on 16 vCPUs (AMD EPYC).", "a run of our DFT code that needed more memory (57 atoms): 167 s on 16 vCPUs (AMD EPYC).", "ωB97M-V single point of a molecule in our DFT code, with a search for lower electronic states (57 atoms): 64 s on one H100.", "HSE06-D3(BJ) single point of a molecule in our DFT code, with a search for lower electronic states (3 atoms): 20 s on 8 vCPUs (AMD EPYC).", "ωB97M-V single point of a molecule in our DFT code, with a search for lower electronic states (3 atoms): 66 s on 8 vCPUs (AMD EPYC).", "r²SCAN+rVV10 single point of the bulk crystal in our DFT code, with a search for lower electronic states (6 atoms): 7 s on 16 vCPUs (Intel Xeon).", "rev-vdW-DF2 single point of the bulk crystal in our DFT code, with a search for lower electronic states (6 atoms): 11 s on 16 vCPUs (Intel Xeon Platinum 8488C).", "RPBE single point of the bulk crystal in our DFT code, with a search for lower electronic states (6 atoms): 5 s on 16 vCPUs (Intel Xeon 6975P-C).", "HSE06-D3(BJ) single point of the bulk crystal in our DFT code, with a search for lower electronic states (6 atoms): 11 s on one H100.", "ωB97M-V single point of the bulk crystal in our DFT code, with a search for lower electronic states (6 atoms): 13 s on one H100."]}